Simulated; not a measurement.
{"film": "TiSi", "face": "TiSi(210)", "precursor": "Ti(N(CH3)2)3Cp", "co_reactants": ["SiCl4", "H2"], "abbreviations": {"CpH": "cyclopentadiene, C5H6", "Cp": "cyclopentadienyl, C5H5"}, "about": "A calculated cycle of thermal atomic layer deposition (ALD), in growth on one face of the film itself, so it says nothing of nucleation on another material. Its values are calculated, and use a measurement only where they say so. The precursor and the process may never have been tried, and volatility wasn't calculated. * marks an adsorbed species, (g) a gas and (s) a solid. Formulas show which atoms are joined, and no multiple bonds.", "caveat": "In rev-vdW-DF2's tests of this slab with Cl, CO and an adatom, a finer k-mesh than the energies' moved an energy of adsorption by up to 0.005 eV (0.3%), a wider cell (where the site was the same) by 0.006 eV (0.4%), and more held layers by 0.03 eV (1.6%), where the percentages are of those energies' mean size.", "series": ["Thermal ALD on TiSi(210) with SiCl4 and then H2, in which the metal's precursor changes", "Thermal ALD on TiSi(210) from Ti(N(CH3)2)3Cp, in which the co-reactant changes", "Thermal ALD from Ti(N(CH3)2)3Cp and SiCl4 and then H2, in which the film or its face changes"], "conditions": "Ti(N(CH3)2)3Cp at 10 Pa for 2 s, then SiCl4 at 100 Pa for 10 s, then H2 at 100 Pa for 10 s, each followed by 5 s in vacuum.", "method": {"slab": "The slab was cut from the crystal at rev-vdW-DF2's lattice (a = 6.520, b = 3.632, c = 4.994 Å), and is 8.2 Å thick, with its lowest 56% of atoms held and Si outermost. In rev-vdW-DF2 it had the lowest surface energy of 38 endings of 9 low-index faces that aren't polar, each in its smallest cell, at chemical potentials midway between those of the film's equilibria with its two neighbouring solids.", "dft": "Plane-wave PAW DFT in our DFT code. Each adsorbed fragment and each step was calculated alone on a slab about 11 to 14 Å wide. Learned potentials proposed poses and paths, and rev-vdW-DF2 gave the structures and the adsorbates' harmonic vibrations. r²SCAN+rVV10, optB88-vdW and RPBE are single points on those. optB88-vdW is close kin to rev-vdW-DF2, so their agreement shows little. RPBE has no dispersion, and can leave a molecule unbound on those structures, which acts as a false barrier to its landing, so its kinetics means little for bulky precursors.", "network": "The steps were listed by rule: the loss of each ligand, the scissions of small fragments, chosen transfers of H and of ligands, and the ways to volatile products. A step outside that list may be faster. A metal complex or silane that any of our cycles doses is taken only in the pose in which it lands, even where a step makes it on the face. Some have a form that is lower by 0.2 to about 2 eV, so such a step can be far too slow. A larger ligand breaks down only by the one or two routes that a rough search with the learned potential PET-MAD found easiest, and takes H in one order. That choice matters: for one Ru precursor, adding other cycles' carbon fragments cut the growth 7 to 600 times, and the precursor's own deposition thousands of times.", "rates": "Harmonic transition-state theory, on the adsorbates' own modes less a saddle's lowest, with those under 50 cm⁻¹ raised to that, and ideal gases with their full entropy. There's no tunnelling, and equivalent paths count once. Diffusion and a molecule's landing in its adsorbed state are assumed to have no barrier. An atom joins or leaves a solid, with no barrier, as a bare adatom. On a flat face a lone one usually lies well above the solid, so the last ligand may leave more easily at a real step or island. A metal atom can also do so with one of the face's O, as at a kink, and in a further run with one halogen. Either can give etching, which may or may not be real. Where DFT's layers of a compound film's own elements, or of Al or Zn, gather into islands, atoms also pass straight between those and the solids, which can speed etching as well as growth, though a step's values are a lone adatom's. Other atoms first have to leave theirs.", "simulation": "Our own mean-field rate equations, with 15 sites a nm² and nothing fitted to measurements, ran from the clean face for up to 100 cycles. Residues can go on building up for thousands, so even a growth that isn't marked as still changing may later fall, or stop. By-products never return, one with a metal, Si or B but no C or H leaves no faster than its vapour pressure in that functional allows (where it isn't also a reactant, and the calculated solids and 100 Pa of O2 can make it up; RPBE's is often many powers of ten above the others', and can give false etching), and the face keeps its structure. In a cycle, residues stay on top and block the face, and a solid that their chemical potentials favour is only noted. The precursor was also run by itself, on the steps that all its cycles on this face share, and once more with its metal's carbides, nitrides, oxides and phosphides free to grow and one atomic layer of the film within reach. Any carbon of its own can also become graphite, with no barrier, in a third such run, and in no other. In those three its own O, and its N except on a nitride, are crowded as its other fragments are. No other solid has a surface of its own, so the model can miss the growth of an oxide that ends a real window. The cycles ended sooner only where they repeated exactly, or were very slow to integrate. Any others are marked as still changing if their deposit varied by over 5% plus 0.005 atoms a nm² in the last 30, unless they swing. A swing's mean can depend on the time steps. The metal and each calculated compound of the film's two elements can grow, with no barrier to nucleation or to mixing, though a bare metal atom reaches a compound only through its pure solid, and one atomic layer of the earlier film can react in each cycle, or in the whole of a reactant's run by itself. Many windows rest on that depth. Si or B that nothing takes up stays adsorbed, so its dose limits itself by assumption. Bare foreign adatoms that are under 1e-20 a site name no solid, unless the face also holds islands of them, or bare carbon chains.", "crowding": "A fragment's binding weakens as in DFT's layers of it, or of one with the same two or more atoms other than H, and steeply beyond the densest, which a small cell can make too sharp for a large ligand. Any other, and NH3, is raised by the layer's spreading pressure times its van der Waals footprint, and if it's volatile by at most its binding. Any attraction in DFT's layers is left out, unless single atoms gather into islands. A gas with a calculated vapour pressure counts as volatile above 1e-4 Pa, a sharp switch that can itself start or stop the growth. Only this cycle's own layers lend their curves, so another cycle on this face may crowd the same fragment differently. A molecule that may lie on top of the layer takes almost no room, so one that evaporates slowly can pile up past a layer. A metal complex's saddle is raised as its reactants are, and any other by the mean of its two sides. There are no hydrogen bonds between unlike species, so NH3 and H2O are hindered too much. In 5678 of our rev-vdW-DF2 calculations of a fragment or a saddle in a layer of another, made after this rule was chosen, the mean rise was 0.52 eV, and 0.80 eV by this rule, whose mean error was 0.50 eV (77% of the rises' mean size). 40% of those layers were of O, CO, Cl or F, and 75% on pure metals. A full layer can jam, since a step's products need their whole size in it, which can give a false lack of growth. Growth can be very sensitive to those sizes: making one residue 7% smaller cut one cycle's a hundredfold, and giving fragments that differ only in H their own sizes, in place of one, moved some onsets by over 200 K, in several functionals alike. The model also assumes that H crowds only H, that bare metal atoms crowd only each other, that a co-reactant's own O, N, halogen, Si, B, Al or Zn species crowd only each other (but for O beside a halide or oxide precursor), and that all the rest crowd each other. In DFT's layers those groups do crowd each other. The assumption stands in for a real layer's defects and for reactions on top of it, so the groups' amounts can add up to more than a real face holds. One further run has a single group. Where a layer was calculated in two cells, and its lone fragment binds more strongly in the wider one than in the narrower, that gain is left out, as is any smaller repulsion."}, "checks_against_measurements": ["This model missed our pass mark against published processes (70% of each outcome right, and temperatures within 50 K, better than guessing their median and 75% in order). So did an earlier version, whose cases guided its changes. It ran at its own doses, on flat faces, and is fitted to no case, but wasn't built blind to any. Growth counted, self-limited or not, at any temperature that the paper tried, unless one foreign solid stayed favoured. The figures are rev-vdW-DF2's. Its new cases are too few for a pass. Of 6 processes that grew the metal, it grew it in 3, but all of those are just old cases with one more dose. In 6 that grew an oxide or a nitride, it grew no metal, but nothing else either. For 7 precursors, its temperatures of decomposition were a mean 219 K from the published ones (42% of the absolute temperature; +162 K with its sign), or 120 K (23%; +40 K) if their carbon can become graphite, against 85 K for guessing their median. Many of the published ones are only upper bounds, and one is disputed. On the old cases, which are no test of the changes, it grew the metal in 19 of the 24 that did (RPBE in 4, and rev-vdW-DF2 in 2 if every adsorbate crowds every other), and wrongly in 3 of the 11 that didn't. It was off by 78 K (16%; +58 K) in 18 lowest reported temperatures of growth, against 47 K for guessing, and by 267 K (50%; +255 K) in 8 of decomposition, or 126 K (24%; +37 K) with graphite, against 86 K. Temperatures outside 50 to 650 °C count as those ends, and without graphite 9 of the 15 precursors didn't decompose below 650 °C. Most of the processes that grew the metal burn the ligands of Ru, Rh or Ir, and none confirms the model's growth from a chloride, or of a silicide or an aluminide.", "The model also missed our pass mark on published processes for Co, Cu, Ni, Pt, W and four nitrides, with no silicide or aluminide among them. They were listed beforehand, but the model was then changed after runs on closely related cycles, and a few weren't calculated. In rev-vdW-DF2 it grew the metal in 13 of 15 that did (7 if every adsorbate crowds every other, and 4 in RPBE), though two of those were only a Cu precursor's own decomposition. The count stayed at 13 until more of nitrogen's steps were added, which made it 14, but that came after these results had been seen, so the gain is no test. It grew the metal in just 2 of 12 more that had been set aside as poorer tests. It grew a conducting nitride in 2 of 10 that did, and only from 450 °C. Of 28 that gave an oxide, another nitride or nothing, it wrongly grew the conductor in 11 (4 with that crowding), and nothing in 14. With O₂ or O₃ as the only co-reactant, all 12 processes of Co, Cu, Ni and W really gave oxides, but it gave the metal in 7. It was off by a mean 122 K (23% of the absolute temperature; +89 K with its sign) in 11 lowest reported temperatures of growth, most of all on the nitrides, against 79 K for guessing their median. In 11 temperatures of decomposition, many only bounds and none on Cu or Ni, it was off by 264 K (51%; +264 K), or 135 K (26%; +84 K) with graphite, against 66 K. Those figures count as 650 °C the 2 that didn't grow below that, and the 7 that didn't decompose (1 with graphite).", "Against the tabulated enthalpies of 26 whole reactions of 12 precursors (halides, carbonyls and RuO₄), for each molecule of precursor, the mean absolute error was 1.57 eV (47% of the mean size) in rev-vdW-DF2, 1.59 (47%) in r²SCAN+rVV10, 1.94 (57%) in optB88-vdW and 1.76 (52%) in RPBE. Every one was too far uphill in every method, so the methods' spread doesn't show this error. VASP repeated three of them in all but RPBE, and was a further 0.05 to 0.36 eV uphill (2% to 13% of the error). In rev-vdW-DF2, 93 differences between them of over 0.3 eV (5.1 on average) were 15% off, and 95% had the right sign. So rev-vdW-DF2 missed our pass mark (0.5 eV and 15%). For 3 that burn two precursors' ligands, the mean absolute error was 5.53 eV (8.9% of the mean size) in rev-vdW-DF2, 4.46 (7.1%) in r²SCAN+rVV10, 5.67 (9.1%) in optB88-vdW and 4.88 (7.8%) in RPBE. So rev-vdW-DF2 missed our pass mark (the same).", "Against 15 barriers of small molecules on Ru, Rh, Ir and NiAl, derived from measurements (three are those of functionals that match molecular beams, one of them RPBE), the mean absolute error was 0.41 eV (46% of the mean size) in rev-vdW-DF2, 0.50 (55%) in r²SCAN+rVV10, 0.35 (39%) in optB88-vdW and 0.16 (18%) in RPBE. On average rev-vdW-DF2 put the 7 from the gas 0.56 eV (77%) too low, the 5 splittings on the surface 0.29 eV (31%) too low and the 3 recombinations 0.28 eV (22%) too high. In rev-vdW-DF2, 29 differences between them of over 0.2 eV (0.87 on average) were 58% off, and 86% had the right sign. So rev-vdW-DF2 missed our pass mark (0.2 eV and 25%, with differences under 50% off and 85% right in sign). RPBE met it. Trends between faces are barely tested. No measured case had a halogen, a precursor or a large ligand, or was on Mo or a silicide.", "Against 9 binding energies of H, O and small molecules on Ru, Rh and Ir, derived from measurements, the mean absolute error was 0.33 eV (29% of the mean size) in rev-vdW-DF2, 0.49 (43%) in r²SCAN+rVV10, 0.33 (29%) in optB88-vdW and 0.29 (25%) in RPBE. In rev-vdW-DF2, all of them were too strong. RPBE's error is mostly that of NH₃ and two alkanes, which it binds too weakly or not at all. In rev-vdW-DF2, 7 differences between them of over 0.2 eV (0.61 on average) were 25% off, and 100% had the right sign. So rev-vdW-DF2 missed our pass mark (0.2 eV and 25%, with differences under 50% off and 85% right in sign). Trends between faces are barely tested. No measured case had a halogen, a precursor or a large ligand, or was on Mo or a compound."], "this_network": {"fragments": 111, "steps": {"with a saddle": 159, "with an estimated top": 7, "dropped, since a fragment of theirs falls apart by itself": 1}, "layers": 20}, "how_steps_are_given": "Each functional's list is the reaction energy and the barrier (electronic, in eV), and log10 of the rate constant per second at 200, 300 and 400 °C. All are for the bare face, and count from reactants that lie apart, so crowding changes them. A rate is the constant times each reactant's coverage, and a landing's is for one site at its dose's pressure. The bonds and the prefactor are rev-vdW-DF2's, and the prefactor goes with the electronic barrier at 300 °C. The lists of fastest steps rank only scissions, chosen transfers and desorption, and not additions or most other reverse steps, which may be faster.", "cycle": {"simulation": "rev-vdW-DF2's at 400 °C", "outcome": "no growth of TiSi, with solid TiN favoured", "route": "A closed route for one unit of film, which doesn't run at any useful rate. It's pieced together from the commonest steps in any of that simulation's cycles, with a preference for taking up a co-reactant and for ordinary by-products. On balance this route takes up no H2.", "net": {"reaction": "Ti(N(CH3)2)3Cp(g) + SiCl4(g) → TiSi(s) + 4 C2H4(g) + 3 HCN(g) + 4 HCl(g)", "electronic energy, and free energy at 200, 300 and 400 °C with each gas at 1 bar, in eV": {"rev-vdW-DF2": [11.09, 3.57, 2.19, 0.82], "r²SCAN+rVV10": [12.05, 4.53, 3.15, 1.78], "optB88-vdW": [11.18, 3.66, 2.28, 0.91], "RPBE": [8.74, 1.22, -0.15, -1.52]}, "agreement": "The functionals disagree on the sign at 300 °C, where they differ by up to 3.30 eV, or 170% of its mean size.", "by_other_methods": {"about": "Enthalpy at 298 K, partly from measurement. The gases and the solid's free atoms are in each method, in Gaussians, with rev-vdW-DF2's vibrations. The atoms condense by their elements' measured enthalpies of sublimation (CRC Handbook, 2000), and a compound forms from its elements in rev-vdW-DF2. It has no spin–orbit coupling, whose lowering of a heavy atom would put deposition further downhill. No rate or simulation uses it. Against the tabulated enthalpies of 12 reductions of gaseous halides and oxides by H₂, the mean absolute error was 0.46 eV (20% of the mean size) in ωB97M-V, 0.55 (23%) in ωB97M(2) and 0.35 (15%) in CCSD(T). So ωB97M-V missed our pass mark (0.5 eV and 15%). On the 26 reactions by which the slabs' methods were checked, the mean absolute error was 0.72 eV (21% of the mean size) in ωB97M-V, 0.85 (25%) in ωB97M(2) and 0.32 (9.4%) in CCSD(T). On the 3 that burn ligands, the mean absolute error was 1.68 eV (2.7% of the mean size) in ωB97M-V, 1.68 (2.7%) in ωB97M(2) and 0.32 (2.1%) in CCSD(T) (on the 1 that gave a value). No scored case had Rh or Ir.", "enthalpy_at_25_°C_eV": {"CCSD(T)": 9.2, "ωB97M-V": 9.04, "ωB97M(2)": 9.32}}}, "doses": [{"dose": "Ti(N(CH3)2)3Cp", "sum": "4 TiSi(s) + Ti(N(CH3)2)3Cp(g) → Ti5Si4(s) + 3 HCN(g) + 10 H2(g) + 4 C2*", "steps": [{"step": "Ti(N(CH3)2)3Cp(g) → Ti(N(CH3)2)3(Cp)*", "rev-vdW-DF2": [-1.19, 0.0, 3.7, 3.7, 3.6], "r²SCAN+rVV10": [-1.27, 0.0, 3.7, 3.7, 3.6], "optB88-vdW": [-1.34, 0.0, 3.7, 3.7, 3.6], "RPBE": [0.47, 0.47, -8.3, -7.3, -6.5]}, {"step": "Ti(N(CH3)2)3(Cp)* → Ti(cyclo[CCHCHCHCH])(N(CH3)2)3* + H*", "rev-vdW-DF2": [-1.15, 0.47, 9.0, 9.6, 10.0], "r²SCAN+rVV10": [-1.1, 0.65, 7.0, 8.0, 8.6], "optB88-vdW": [-0.99, 0.58, 7.9, 8.7, 9.2], "RPBE": [-0.08, 1.29, 0.2, 2.3, 3.9], "bonds_at_the_saddle": "C–H 1.50 Å", "log10_prefactor": 13.7}, {"step": "Ti(cyclo[CCHCHCHCH])(N(CH3)2)3* → Ti(N(CH3)2)3* + cyclo[CCHCHCHCH]*", "rev-vdW-DF2": [-0.54, 0.95, 1.9, 3.7, 4.9], "r²SCAN+rVV10": [-0.56, 0.99, 1.5, 3.3, 4.6], "optB88-vdW": [-0.51, 0.95, 1.9, 3.7, 4.9], "RPBE": [-0.48, 0.86, 2.8, 4.4, 5.6], "bonds_at_the_saddle": "Ti–C 3.54 Å", "log10_prefactor": 12.0}, {"step": "Ti(N(CH3)2)3* → Ti(N(CH3)2)2* + N(CH3)2*", "rev-vdW-DF2": [0.4, 0.94, 4.4, 6.2, 7.4], "r²SCAN+rVV10": [0.5, 0.96, 4.3, 6.0, 7.3], "optB88-vdW": [0.51, 0.92, 4.6, 6.3, 7.5], "RPBE": [0.48, 0.66, 7.4, 8.6, 9.5], "bonds_at_the_saddle": "Ti–N 3.58 Å", "log10_prefactor": 14.5}, {"step": "Ti(N(CH3)2)2* → Ti(CH3NCH2)(N(CH3)2)* + H*", "rev-vdW-DF2": [0.11, 0.67, 7.0, 8.0, 8.8], "r²SCAN+rVV10": [0.1, 0.73, 6.3, 7.5, 8.3], "optB88-vdW": [0.11, 0.69, 6.7, 7.8, 8.6], "RPBE": [0.21, 0.76, 6.0, 7.2, 8.0], "bonds_at_the_saddle": "C–H 1.65 Å", "log10_prefactor": 13.9}, {"step": "Ti(CH3NCH2)(N(CH3)2)* → Ti(N(CH3)2)* + CH3NCH2*", "rev-vdW-DF2": [1.0, 1.34, -1.3, 1.2, 3.0], "r²SCAN+rVV10": [1.05, 1.42, -2.2, 0.4, 2.3], "optB88-vdW": [1.09, 1.32, -1.2, 1.3, 3.1], "RPBE": [1.13, 1.26, -0.5, 1.9, 3.5], "bonds_at_the_saddle": "Ti–N 3.58 Å", "log10_prefactor": 13.0}, {"step": "cyclo[CCHCHCHCH]* → CHCHCHCHC*", "rev-vdW-DF2": [0.34, 1.72, -4.0, -0.9, 1.2], "r²SCAN+rVV10": [0.31, 1.78, -4.6, -1.4, 0.8], "optB88-vdW": [0.35, 1.73, -4.1, -1.0, 1.2], "RPBE": [0.53, 1.82, -5.0, -1.8, 0.5], "bonds_at_the_saddle": "C–C 2.02 Å", "log10_prefactor": 14.2}, {"step": "CHCHCHCHC* → CHCHCHC* + CH*", "rev-vdW-DF2": [0.0, 1.21, 1.0, 3.2, 4.7], "r²SCAN+rVV10": [-0.05, 1.23, 0.8, 3.0, 4.5], "optB88-vdW": [0.01, 1.23, 0.8, 2.9, 4.5], "RPBE": [0.06, 1.28, 0.2, 2.5, 4.1], "bonds_at_the_saddle": "C–C 2.21 Å", "log10_prefactor": 13.8}, {"step": "Ti(N(CH3)2)* → Ti(CH3NCH2)* + H*", "rev-vdW-DF2": [0.21, 0.72, 5.8, 6.9, 7.6], "r²SCAN+rVV10": [0.34, 0.87, 4.3, 5.6, 6.6], "optB88-vdW": [0.29, 0.84, 4.6, 5.8, 6.8], "RPBE": [0.39, 0.89, 4.0, 5.4, 6.4], "bonds_at_the_saddle": "C–H 1.53 Å", "log10_prefactor": 13.2}, {"step": "Ti(CH3NCH2)* → Ti* + CH3NCH2*", "rev-vdW-DF2": [0.77, 1.25, 0.2, 2.4, 4.0], "r²SCAN+rVV10": [0.71, 1.2, 0.6, 2.8, 4.4], "optB88-vdW": [0.83, 1.24, 0.2, 2.5, 4.1], "RPBE": [0.93, 1.32, -0.6, 1.8, 3.5], "bonds_at_the_saddle": "Ti–N 3.20 Å", "log10_prefactor": 13.4}, {"step": "CHCHCHC* → CHCHC* + CH*", "rev-vdW-DF2": [0.58, 1.67, -3.8, -0.8, 1.3], "r²SCAN+rVV10": [0.54, 1.78, -5.0, -1.8, 0.5], "optB88-vdW": [0.54, 1.62, -3.3, -0.4, 1.7], "RPBE": [0.61, 1.73, -4.4, -1.3, 0.9], "bonds_at_the_saddle": "C–C 2.14 Å", "log10_prefactor": 13.9}, {"step": "N(CH3)2* → CH3NCH2* + H*", "rev-vdW-DF2": [0.1, 0.96, 4.1, 5.6, 6.7], "r²SCAN+rVV10": [0.16, 1.05, 3.1, 4.8, 6.0], "optB88-vdW": [0.2, 1.04, 3.2, 4.9, 6.1], "RPBE": [0.38, 1.08, 2.8, 4.5, 5.8], "bonds_at_the_saddle": "C–H 1.74 Å", "log10_prefactor": 14.1}, {"step": "CH3NCH2* → CH3NCH* + H*", "times": "3", "rev-vdW-DF2": [0.25, 0.74, 6.5, 7.7, 8.5], "r²SCAN+rVV10": [0.25, 0.79, 5.9, 7.2, 8.1], "optB88-vdW": [0.21, 0.77, 6.1, 7.4, 8.2], "RPBE": [0.33, 0.79, 5.9, 7.2, 8.1], "bonds_at_the_saddle": "C–H 1.62 Å", "log10_prefactor": 14.1}, {"step": "CH3NCH* → CH3N* + CH*", "times": "3", "rev-vdW-DF2": [-0.82, 0.83, 5.3, 6.7, 7.8], "r²SCAN+rVV10": [-0.94, 0.84, 5.2, 6.6, 7.7], "optB88-vdW": [-0.85, 0.86, 4.9, 6.4, 7.5], "RPBE": [-0.77, 0.94, 4.1, 5.7, 6.9], "bonds_at_the_saddle": "C–N 1.86 Å", "log10_prefactor": 14.0}, {"step": "CHCHC* → CHC* + CH*", "rev-vdW-DF2": [0.64, 1.4, -0.9, 1.6, 3.3], "r²SCAN+rVV10": [0.58, 1.43, -1.3, 1.3, 3.1], "optB88-vdW": [0.61, 1.38, -0.8, 1.7, 3.4], "RPBE": [0.66, 1.38, -0.8, 1.7, 3.4], "bonds_at_the_saddle": "C–C 2.10 Å", "log10_prefactor": 13.9}, {"step": "CH3N* → CH2N* + H*", "times": "3", "rev-vdW-DF2": [0.53, 0.76, 5.7, 6.9, 7.7], "r²SCAN+rVV10": [0.58, 0.83, 5.0, 6.3, 7.2], "optB88-vdW": [0.56, 0.83, 5.0, 6.3, 7.2], "RPBE": [0.72, 0.91, 4.2, 5.6, 6.7], "bonds_at_the_saddle": "C–H 1.82 Å", "log10_prefactor": 13.6}, {"step": "CH2N* → HCN* + H*", "times": "3", "rev-vdW-DF2": [0.5, 1.3, 0.5, 2.7, 4.2], "r²SCAN+rVV10": [0.51, 1.4, -0.6, 1.8, 3.5], "optB88-vdW": [0.59, 1.4, -0.6, 1.8, 3.4], "RPBE": [0.67, 1.41, -0.7, 1.7, 3.4], "bonds_at_the_saddle": "C–H 1.58 Å", "log10_prefactor": 14.1}, {"step": "HCN* → HCN(g)", "times": "3", "rev-vdW-DF2": [1.82, 1.82, -1.8, 1.5, 3.8], "r²SCAN+rVV10": [1.92, 1.92, -2.9, 0.6, 3.0], "optB88-vdW": [1.73, 1.73, -0.8, 2.3, 4.5], "RPBE": [0.95, 0.95, 7.5, 9.2, 10.4], "log10_prefactor": 17.5}, {"step": "Ti* → Ti(s)", "reaction_energy_eV": {"rev-vdW-DF2": -1.12, "r²SCAN+rVV10": -0.99, "optB88-vdW": -1.12, "RPBE": -1.08}}, {"step": "CHC* → C2* + H*", "times": "7", "rev-vdW-DF2": [0.46, 1.13, 2.4, 4.3, 5.6], "r²SCAN+rVV10": [0.48, 1.2, 1.7, 3.7, 5.1], "optB88-vdW": [0.48, 1.19, 1.8, 3.8, 5.2], "RPBE": [0.57, 1.21, 1.5, 3.5, 5.0], "bonds_at_the_saddle": "C–H 1.52 Å", "log10_prefactor": 14.2}, {"step": "C2* → 2 C*", "times": "3", "note": "Its top isn't a converged saddle, but is held where a learned potential's was.", "rev-vdW-DF2": [0.84, 1.54, -2.5, 0.3, 2.2], "r²SCAN+rVV10": [1.05, 1.76, -4.9, -1.7, 0.6], "optB88-vdW": [0.7, 1.42, -1.2, 1.3, 3.1], "RPBE": [1.04, 1.62, -3.4, -0.4, 1.6], "log10_prefactor": 13.8}, {"step": "CH* + C* → CHC*", "times": "6", "rev-vdW-DF2": [-0.58, 0.5, 8.0, 8.8, 9.5], "r²SCAN+rVV10": [-0.63, 0.67, 6.1, 7.3, 8.2], "optB88-vdW": [-0.47, 0.52, 7.8, 8.7, 9.3], "RPBE": [-0.68, 0.53, 7.6, 8.5, 9.2], "bonds_at_the_saddle": "C–C 2.27 Å", "log10_prefactor": 13.2}, {"step": "2 H* → H2*", "times": "10", "rev-vdW-DF2": [0.11, 0.74, 6.3, 7.6, 8.5], "r²SCAN+rVV10": [0.14, 0.79, 5.8, 7.2, 8.2], "optB88-vdW": [0.07, 0.74, 6.3, 7.6, 8.6], "RPBE": [-0.01, 0.69, 6.8, 8.0, 8.9], "bonds_at_the_saddle": "H–H 1.36 Å", "log10_prefactor": 14.1}, {"step": "H2* → H2(g)", "times": "10", "rev-vdW-DF2": [0.38, 0.38, 11.3, 11.9, 12.2], "r²SCAN+rVV10": [0.42, 0.42, 10.9, 11.5, 12.0], "optB88-vdW": [0.36, 0.36, 11.6, 12.1, 12.4], "RPBE": [0.17, 0.17, 13.0, 13.1, 13.1], "log10_prefactor": 15.2}, {"step": "5 TiSi(s) → Ti5Si4(s) + Si*", "times": "4/5", "reaction_energy_eV": {"rev-vdW-DF2": 0.77, "r²SCAN+rVV10": 0.93, "optB88-vdW": 0.72, "RPBE": 0.78}}, {"step": "5/4 Ti(s) + Si* → 1/4 Ti5Si4(s)", "times": "4/5", "reaction_energy_eV": {"rev-vdW-DF2": -2.01, "r²SCAN+rVV10": -2.22, "optB88-vdW": -1.98, "RPBE": -2.0}}]}, {"dose": "SiCl4", "sum": "Ti5Si4(s) + SiCl4(g) → 5 TiSi(s) + 4 Cl*", "steps": [{"step": "SiCl4(g) → SiCl4*", "rev-vdW-DF2": [-0.57, 0.0, 4.8, 4.8, 4.7], "r²SCAN+rVV10": [-0.58, 0.0, 4.8, 4.8, 4.7], "optB88-vdW": [-0.66, 0.0, 4.8, 4.8, 4.7], "RPBE": [0.23, 0.23, -1.1, -0.4, 0.1]}, {"step": "SiCl4* → SiCl3* + Cl*", "rev-vdW-DF2": [-1.75, 0.35, 8.7, 9.4, 9.8], "r²SCAN+rVV10": [-1.56, 0.41, 8.0, 8.8, 9.3], "optB88-vdW": [-1.73, 0.35, 8.7, 9.3, 9.8], "RPBE": [-1.22, 0.51, 6.9, 7.9, 8.6], "bonds_at_the_saddle": "Cl–Si 2.11 Å", "log10_prefactor": 12.4}, {"step": "SiCl3* → SiCl2* + Cl*", "rev-vdW-DF2": [-0.13, 0.12, 11.6, 11.8, 12.0], "r²SCAN+rVV10": [-0.04, 0.17, 11.1, 11.4, 11.6], "optB88-vdW": [-0.14, 0.1, 11.8, 12.0, 12.1], "RPBE": [-0.04, 0.12, 11.6, 11.8, 12.0], "bonds_at_the_saddle": "Si–Cl 2.85 Å", "log10_prefactor": 12.9}, {"step": "SiCl2* → SiCl* + Cl*", "rev-vdW-DF2": [0.0, 0.14, 11.4, 11.7, 11.8], "r²SCAN+rVV10": [0.02, 0.24, 10.4, 10.8, 11.1], "optB88-vdW": [-0.06, 0.11, 11.8, 12.0, 12.1], "RPBE": [-0.08, 0.17, 11.1, 11.4, 11.6], "bonds_at_the_saddle": "Cl–Si 2.88 Å", "log10_prefactor": 12.9}, {"step": "SiCl* → Cl* + Si*", "rev-vdW-DF2": [-0.25, 0.12, 11.6, 11.8, 12.0], "r²SCAN+rVV10": [-0.33, 0.16, 11.2, 11.5, 11.7], "optB88-vdW": [-0.25, 0.14, 11.4, 11.7, 11.8], "RPBE": [-0.32, 0.16, 11.2, 11.5, 11.7], "bonds_at_the_saddle": "Si–Cl 2.63 Å", "log10_prefactor": 12.9}, {"step": "Ti5Si4(s) + Si* → 5 TiSi(s)", "reaction_energy_eV": {"rev-vdW-DF2": -0.77, "r²SCAN+rVV10": -0.93, "optB88-vdW": -0.72, "RPBE": -0.78}}]}, {"dose": "H2", "sum": "10 H2(g) + 4 C2* + 4 Cl* → 4 C2H4(g) + 4 HCl(g)", "steps": [{"step": "H2(g) → H2*", "times": "10", "rev-vdW-DF2": [-0.38, 0.0, 5.8, 5.7, 5.7], "r²SCAN+rVV10": [-0.42, 0.0, 5.8, 5.7, 5.7], "optB88-vdW": [-0.36, 0.0, 5.8, 5.7, 5.7], "RPBE": [-0.17, 0.0, 5.1, 5.0, 5.0]}, {"step": "H2* → 2 H*", "times": "10", "rev-vdW-DF2": [-0.11, 0.64, 7.4, 8.4, 9.1], "r²SCAN+rVV10": [-0.14, 0.65, 7.3, 8.3, 9.0], "optB88-vdW": [-0.07, 0.67, 7.1, 8.1, 8.8], "RPBE": [0.01, 0.71, 6.7, 7.8, 8.6], "bonds_at_the_saddle": "H–H 1.36 Å", "log10_prefactor": 14.0}, {"step": "C2* + H* → CHC*", "times": "4", "rev-vdW-DF2": [-0.46, 0.67, 6.3, 7.5, 8.4], "r²SCAN+rVV10": [-0.48, 0.72, 5.8, 7.1, 8.0], "optB88-vdW": [-0.48, 0.71, 5.9, 7.2, 8.1], "RPBE": [-0.57, 0.64, 6.6, 7.7, 8.6], "bonds_at_the_saddle": "C–H 1.52 Å", "log10_prefactor": 13.4}, {"step": "CHC* + H* → CH2C*", "times": "4", "rev-vdW-DF2": [-0.31, 0.71, 5.9, 7.3, 8.2], "r²SCAN+rVV10": [-0.31, 0.75, 5.5, 6.9, 7.9], "optB88-vdW": [-0.38, 0.73, 5.8, 7.1, 8.1], "RPBE": [-0.53, 0.65, 6.6, 7.9, 8.7], "bonds_at_the_saddle": "C–H 1.56 Å", "log10_prefactor": 13.5}, {"step": "CH2C* + H* → CH2CH*", "times": "4", "rev-vdW-DF2": [-0.3, 0.55, 7.5, 8.6, 9.3], "r²SCAN+rVV10": [-0.34, 0.6, 7.0, 8.1, 8.9], "optB88-vdW": [-0.31, 0.57, 7.3, 8.4, 9.1], "RPBE": [-0.37, 0.52, 7.9, 8.8, 9.5], "bonds_at_the_saddle": "C–H 1.73 Å", "log10_prefactor": 13.4}, {"step": "CH2CH* + H* → C2H4*", "times": "4", "rev-vdW-DF2": [0.16, 0.96, 2.6, 4.5, 5.8], "r²SCAN+rVV10": [0.15, 1.01, 2.2, 4.1, 5.5], "optB88-vdW": [0.14, 0.97, 2.6, 4.4, 5.7], "RPBE": [0.02, 0.85, 3.9, 5.5, 6.7], "bonds_at_the_saddle": "C–H 1.48 Å", "log10_prefactor": 13.0}, {"step": "C2H4* → C2H4(g)", "times": "4", "rev-vdW-DF2": [0.77, 0.77, 8.7, 10.0, 11.0], "r²SCAN+rVV10": [0.85, 0.85, 7.8, 9.3, 10.4], "optB88-vdW": [0.72, 0.72, 9.2, 10.5, 11.4], "RPBE": [0.0, 0.0, 13.0, 13.1, 13.1], "log10_prefactor": 16.8}, {"step": "Cl* + H* → HCl*", "times": "4", "rev-vdW-DF2": [1.24, 1.25, 0.2, 2.6, 4.3], "r²SCAN+rVV10": [1.26, 1.26, 0.0, 2.5, 4.2], "optB88-vdW": [1.28, 1.29, -0.3, 2.2, 4.0], "RPBE": [1.12, 1.13, 1.5, 3.7, 5.2], "bonds_at_the_saddle": "Cl–H 1.31 Å", "log10_prefactor": 13.6}, {"step": "HCl* → HCl(g)", "times": "4", "rev-vdW-DF2": [0.47, 0.47, 9.9, 10.6, 11.1], "r²SCAN+rVV10": [0.51, 0.51, 9.5, 10.3, 10.8], "optB88-vdW": [0.49, 0.49, 9.7, 10.5, 11.0], "RPBE": [0.07, 0.07, 13.0, 13.1, 13.1], "log10_prefactor": 14.8}]}]}, "competing_reactions": {"fastest_steps_of_each_reactant_and_ligand": {"Ti(N(CH3)2)3(Cp)*": [{"step": "Ti(N(CH3)2)3(Cp)* → Ti(cyclo[CCHCHCHCH])(N(CH3)2)3* + H*", "values": "as above"}, {"step": "Ti(N(CH3)2)3(Cp)* → Ti(N(CH3)2)3Cp(g)", "rev-vdW-DF2": [1.19, 1.19, 7.4, 9.5, 10.9], "r²SCAN+rVV10": [1.27, 1.27, 6.5, 8.7, 10.3], "optB88-vdW": [1.34, 1.34, 5.8, 8.1, 9.8], "RPBE": [-0.47, 0.0, 13.0, 13.1, 13.1], "log10_prefactor": 19.9}, {"step": "Ti(N(CH3)2)3(Cp)* → Ti(N(CH3)2)3* + (Cp)*", "rev-vdW-DF2": [-1.64, 0.66, 5.4, 6.6, 7.5], "r²SCAN+rVV10": [-1.59, 0.75, 4.5, 5.9, 6.9], "optB88-vdW": [-1.54, 0.66, 5.4, 6.6, 7.5], "RPBE": [-0.86, 1.24, -0.8, 1.6, 3.2], "bonds_at_the_saddle": "Ti–C 2.48 Å", "log10_prefactor": 12.4}], "SiCl4*": [{"step": "SiCl4* → SiCl4(g)", "rev-vdW-DF2": [0.57, 0.57, 10.4, 11.2, 11.8], "r²SCAN+rVV10": [0.58, 0.58, 10.2, 11.1, 11.7], "optB88-vdW": [0.66, 0.66, 9.4, 10.4, 11.1], "RPBE": [-0.23, 0.0, 13.0, 13.1, 13.1], "log10_prefactor": 16.2}, {"step": "SiCl4* → SiCl3* + Cl*", "values": "as above"}], "H2*": [{"step": "H2* → H2(g)", "values": "as above"}, {"step": "H2* → 2 H*", "values": "as above"}], "N(CH3)2*": [{"step": "N(CH3)2* → CH3NCH2* + H*", "values": "as above"}], "(Cp)*": [{"step": "(Cp)* → cyclo[CCHCHCHCH]* + H*", "rev-vdW-DF2": [-0.05, 1.41, -0.4, 1.9, 3.5], "r²SCAN+rVV10": [-0.07, 1.51, -1.5, 1.0, 2.7], "optB88-vdW": [0.05, 1.56, -2.0, 0.5, 2.4], "RPBE": [0.29, 1.73, -3.8, -0.9, 1.1], "bonds_at_the_saddle": "C–H 1.61 Å", "log10_prefactor": 14.3}]}, "the_precursor_alone": {"about": "One dose and purge of the precursor on the clean face at 400 °C, in rev-vdW-DF2's simulation.", "gases_given_off_less_taken_up_per_nm2": {"H2(g)": 6.8, "Ti(N(CH3)2)3Cp(g)": -0.64, "HCN(g)": 0.076, "CH3NCH2(g)": 0.024, "HN(CH3)2(g)": 0.015}, "left_on_each_nm2": {"C2*": 2.9, "N*": 1.8, "CHCHCHC*": 0.2, "Si*": 0.14, "CHCHC*": 0.13}, "one_of_its_routes": "4 TiSi(s) + Ti(N(CH3)2)3Cp(g) → Ti5Si4(s) + CHCHCHC* + 10 H2(g) + 7/2 C2* + 3 N*", "steps": [{"step": "Ti(N(CH3)2)3Cp(g) → Ti(N(CH3)2)3(Cp)*", "values": "as above"}, {"step": "Ti(N(CH3)2)3(Cp)* → Ti(cyclo[CCHCHCHCH])(N(CH3)2)3* + H*", "values": "as above"}, {"step": "Ti(cyclo[CCHCHCHCH])(N(CH3)2)3* → Ti(N(CH3)2)3* + cyclo[CCHCHCHCH]*", "values": "as above"}, {"step": "Ti(N(CH3)2)3* → Ti(N(CH3)2)2* + N(CH3)2*", "values": "as above"}, {"step": "Ti(N(CH3)2)2* → Ti(CH3NCH2)(N(CH3)2)* + H*", "values": "as above"}, {"step": "Ti(CH3NCH2)(N(CH3)2)* → Ti(N(CH3)2)* + CH3NCH2*", "values": "as above"}, {"step": "cyclo[CCHCHCHCH]* → CHCHCHCHC*", "values": "as above"}, {"step": "CHCHCHCHC* → CHCHCHC* + CH*", "values": "as above"}, {"step": "Ti(N(CH3)2)* → Ti(CH3NCH2)* + H*", "values": "as above"}, {"step": "Ti(CH3NCH2)* → Ti* + CH3NCH2*", "values": "as above"}, {"step": "N(CH3)2* → CH3NCH2* + H*", "values": "as above"}, {"step": "CH3NCH2* → CH3NCH* + H*", "times": "3", "values": "as above"}, {"step": "CH3NCH* → CH3N* + CH*", "times": "3", "values": "as above"}, {"step": "CH3N* → CH2N* + H*", "times": "3", "values": "as above"}, {"step": "CH2N* → HCN* + H*", "times": "3", "values": "as above"}, {"step": "HCN* → CH* + N*", "times": "3", "rev-vdW-DF2": [-0.57, 0.91, 4.1, 5.7, 6.8], "r²SCAN+rVV10": [-0.67, 0.95, 3.6, 5.3, 6.5], "optB88-vdW": [-0.67, 0.87, 4.4, 6.0, 7.0], "RPBE": [-0.58, 0.9, 4.1, 5.7, 6.9], "bonds_at_the_saddle": "C–N 1.95 Å", "log10_prefactor": 13.6}, {"step": "Ti* → Ti(s)", "values": "as above"}, {"step": "2 H* → H2*", "times": "10", "values": "as above"}, {"step": "H2* → H2(g)", "times": "10", "values": "as above"}, {"step": "5 TiSi(s) → Ti5Si4(s) + Si*", "times": "4/5", "values": "as above"}, {"step": "1/2 Ti(s) + Si* → 1/2 TiSi2(s)", "times": "2", "reaction_energy_eV": {"rev-vdW-DF2": -1.04, "r²SCAN+rVV10": -1.15, "optB88-vdW": -0.98, "RPBE": -1.05}}, {"step": "5/6 TiSi2(s) → 1/6 Ti5Si4(s) + Si*", "times": "6/5", "reaction_energy_eV": {"rev-vdW-DF2": 0.4, "r²SCAN+rVV10": 0.43, "optB88-vdW": 0.32, "RPBE": 0.41}}, {"step": "CHC* → C2* + H*", "times": "7", "values": "as above"}, {"step": "C2* → 2 C*", "times": "7/2", "values": "as above"}, {"step": "CH* + C* → CHC*", "times": "7", "values": "as above"}]}, "by_thermodynamics": {"about": "Each reactant's most favourable overall reaction by itself or with the film, whatever its rate, among the calculated solids and this network's gases, by rev-vdW-DF2's free energy at 300 °C.", "Ti(N(CH3)2)3Cp": {"reaction": "26 TiSi(s) + Ti(N(CH3)2)3Cp(g) → 13 TiSi2(s) + 11 TiC(s) + 3 TiN(s) + 23/2 H2(g)", "electronic energy, and free energy at 200, 300 and 400 °C with each gas at 1 bar, in eV": {"rev-vdW-DF2": [-9.34, -17.86, -19.06, -20.28], "r²SCAN+rVV10": [-8.44, -16.96, -18.16, -19.38], "optB88-vdW": [-9.02, -17.53, -18.74, -19.95], "RPBE": [-3.68, -12.2, -13.4, -14.62]}, "agreement": "The functionals agree on the sign at 300 °C, where they differ by up to 5.66 eV, or 33% of its mean size."}, "SiCl4": {"reaction": "3 TiSi(s) + SiCl4(g) → 2 TiSi2(s) + TiCl4(g)", "electronic energy, and free energy at 200, 300 and 400 °C with each gas at 1 bar, in eV": {"rev-vdW-DF2": [-0.53, -0.69, -0.72, -0.76], "r²SCAN+rVV10": [-0.3, -0.46, -0.49, -0.52], "optB88-vdW": [-0.42, -0.58, -0.61, -0.64], "RPBE": [-0.58, -0.74, -0.77, -0.81]}, "agreement": "The functionals agree on the sign at 300 °C, where they differ by up to 0.28 eV, or 43% of its mean size."}, "H2": "none"}, "decomposition_in_the_gas": {"method": "Single points in Gaussian bases in our DFT code, on PBE0-D3(BJ) structures, for the single steps that a search with the learned potential OrbMol-v2 found likeliest. Saddles have transition-state theory's rates, and bonds that break without one a ceiling, from rejoining at every collision. The rates are for 10 Pa of the vapour in 100 Pa of N2, and are forward ones alone, so less is lost where the products rejoin. Surfaces, chains and routes of several steps aren't counted, and can be far faster. Against 5 measured rates of silanes' and aluminium alkyls' eliminations at high pressure, the rates were off by a mean factor of 18.1 in ωB97M-V, 19.8 in PBE0-D3(BJ) and 86.0 in r²SCAN-D4. As free-energy barriers, in ωB97M-V, 8 differences between them of over 0.2 eV (0.68 on average) were 29% off, and 100% had the right sign. So ωB97M-V missed our pass mark (tenfold, with differences under 50% off and 85% right in sign). No transition metal's rate was checked, nor the slowing at low pressure. These rates aren't in the simulation.", "Ti(N(CH3)2)3Cp": {"fastest_at_400_°C": "Ti(N(CH3)2)3Cp → Ti(CH3NCH2)(N(CH3)2)Cp + HN(CH3)2", "log10 of the calculated channels' forward rate per second at 200, 300 and 400 °C": {"ωB97M-V": [-1.6, 0.9, 2.6], "PBE0-D3(BJ)": [-0.1, 2.1, 3.7], "r²SCAN-D4": [-0.2, 2.0, 3.6], "ωB97M(2)": [-1.1, 1.2, 2.9], "CCSD(T)": [-1.4, 1.0, 2.8]}}, "SiCl4": {"fastest_at_400_°C": "SiCl4 → SiCl3 + Cl", "log10 of a ceiling on the calculated channels' forward rate per second at 200, 300 and 400 °C": {"ωB97M-V": [-33.7, -25.2, -19.3], "PBE0-D3(BJ)": [-31.8, -23.6, -18.0], "r²SCAN-D4": [-31.6, -23.5, -17.9], "ωB97M(2)": [-33.3, -24.9, -19.1], "CCSD(T)": [-32.7, -24.4, -18.6]}}, "H2": {"fastest_at_400_°C": "H2 → 2 H", "log10 of a ceiling on the calculated channels' forward rate per second at 200, 300 and 400 °C": {"ωB97M-V": [-39.8, -31.6, -25.8], "PBE0-D3(BJ)": [-38.0, -30.1, -24.5], "r²SCAN-D4": [-39.4, -31.3, -25.6], "ωB97M(2)": [-39.8, -31.6, -25.8], "CCSD(T)": [-40.2, -31.9, -26.1]}}}}, "simulated_growth": {"about": "Simulated every 25 °C. Growth is the metal's atoms a nm² in the last cycle, and counts from 0.15. It's unlimited, as in chemical vapour deposition, if it's over 30 or if a dose of the precursor by itself still deposits over a quarter as much after 200 to 1,900 s of it, on the shared steps, which lack any traps or routes that this cycle's add. That deposit may then still be changing, by tenfold or more. What one reactant deposits otherwise is named at about that share, and etching is a net loss of the metal. Such rates assume an endless supply of gas. Self-limited growth needn't be saturated, since the cycle may clear the residues that stop a reactant by itself. A window is where growth is self-limited, the metal's share of the deposit is within 9 at.% of the film's, the precursor doesn't go on depositing with its residues, and no foreign solid is named. One is named only if it's favoured at the end of every dose (in unlimited growth, of the precursor's), among the elements and the incomplete set of compounds, nearly all binary, that were calculated. The face also has to hold over one atom a nm² of each of its foreign elements, even if only in whole ligands, so a solid may be favoured within a window too. Of several, the one that gains most for each of its atoms is named, though another may be more stable. All four functionals put every checked deposition from a halide, a carbonyl or RuO4 too far uphill, by about half of its enthalpy's mean size, so a lack of growth, or etching, may be false even where they agree.", "doubt": "The precursor's carbon has no sink in the model's main runs, so any that stays shuts the face, and limits the growth by assumption. A lack of deposition by the precursor alone, or a window's upper end, is therefore no sign that it's stable. In the other limit, if its carbon can also become graphite with no barrier, which may be too easy, the precursor alone first goes on depositing at 400 °C in rev-vdW-DF2. Only bare C atoms and chains become graphite, so any other fragments can jam the face, and delay that by over 100 K. At 350 to 375 °C in optB88-vdW the cycles don't settle, but swing, and their mean is given. Such swings need the model's uniform layer, and may not be real. In rev-vdW-DF2 at 375 °C a dose converts or removes nearly all of the main solid in the one layer within reach, so with a deeper reach it might go on.", "rev-vdW-DF2": {"outcomes": {"50 to 150 °C": "no growth of TiSi, with solid TiN favoured", "175 °C": "no growth of TiSi, with solid TiC favoured", "200 °C": "no growth of TiSi, with solid C favoured", "225 to 350 °C": "no growth of TiSi, with solid TiN favoured", "375 °C": "no growth of TiSi, with solid TiN favoured; a dose converts or removes nearly all of the main solid within reach, so the amounts may depend on that assumed depth", "400 to 425 °C": "no growth of TiSi, with solid TiN favoured", "450 to 475 °C": "etching, with solid TiN favoured", "500 to 525 °C": "etching", "550 °C": "the equations couldn't be integrated", "575 to 650 °C": "etching; a dose converts or removes nearly all of the main solid within reach, so the amounts may depend on that assumed depth"}, "°C": [100, 150, 200, 250, 300, 350, 400], "Ti in a cycle": [0, 0, 0, 0.0058, 0.023, 0.015, 0.028], "Si in a cycle": [0, 0.019, 0.0063, 0.016, 0.045, 0.03, 0.028], "Ti from the precursor alone, with no sink for its carbon": [0, 0, 0.0082, 0, 0, 0, 0], "Ti from the precursor alone, if its residues can form solids, and its carbon graphite, with no barrier": [0, 0, 0.012, 0.024, 0.072, 0.084, 0.17], "still_changing_in_the_last_cycle": "200 to 375 °C", "C left in broken ligands by its first dose": [7.8, 9.0, 8.7, 9.1, 7.9, 7.9, 6.9], "at_400_°C_where_the_cycles_give_no_growth": {"left_on_each_nm2": {"N*": 4.0, "Si*": 0.69, "C2*": 0.068}, "most_limiting_step": "Ti(N(CH3)2)3(Cp)* → Ti(cyclo[CCHCHCHCH])(N(CH3)2)3* + H*, in the dose and purge of Ti(N(CH3)2)3Cp. Its barrier on the bare face is 0.47 eV. Made ten times faster both ways, it raises the growth a few cycles later from 0.028 to 0.069, the most of 35 tried that pile up no residue. Over the last 20 of 200 more cycles the mean growth is 0.08 with that haste, and 0.028 without."}}, "r²SCAN+rVV10": {"outcomes": {"50 °C": "no growth of TiSi, with solid TiN favoured", "75 °C": "no growth of TiSi, with solid SiC favoured", "100 to 250 °C": "no growth of TiSi, with solid TiN favoured", "275 to 400 °C": "no growth of TiSi, with solid Si3N4 favoured", "425 °C": "no growth of TiSi, with solid TiN favoured; a dose converts or removes nearly all of the main solid within reach, so the amounts may depend on that assumed depth", "450 to 475 °C": "no growth of TiSi, with solid TiN favoured", "500 to 550 °C": "etching, with solid TiN favoured", "575 °C": "etching", "600 to 650 °C": "etching; a dose converts or removes nearly all of the main solid within reach, so the amounts may depend on that assumed depth"}, "°C": [100, 150, 200, 250, 300, 350, 400], "Ti in a cycle": [0, 0, 0, 0, 0.0071, 0.0059, 0.013], "Si in a cycle": [0, 0, 0, 0.15, 0.028, 0.016, 0.03], "Ti from the precursor alone, with no sink for its carbon": [0, 0, 0.015, 0, 0, 0, 0], "Ti from the precursor alone, if its residues can form solids, and its carbon graphite, with no barrier": [0, 0, 0.015, 0.0086, 0.024, 0.023, 0.019], "still_changing_in_the_last_cycle": "250 to 425 °C", "C left in broken ligands by its first dose": [6.7, 7.0, 8.7, 7.8, 8.0, 7.8, 7.2], "at_400_°C_where_the_cycles_give_no_growth": {"left_on_each_nm2": {"Si*": 14, "N*": 5.2}, "most_limiting_step": "Ti(N(CH3)2)3(Cp)* → Ti(cyclo[CCHCHCHCH])(N(CH3)2)3* + H*, in the dose and purge of Ti(N(CH3)2)3Cp. Its barrier on the bare face is 0.65 eV. Made ten times faster both ways, it raises the growth a few cycles later from 0.013 to 0.074, the most of 38 tried that pile up no residue. Over the last 20 of 200 more cycles the mean growth is 0.073 with that haste, and 0.011 without."}}, "optB88-vdW": {"outcomes": {"50 to 75 °C": "no growth of TiSi, with solid SiC favoured", "100 to 150 °C": "no growth of TiSi, with solid TiN favoured", "175 to 200 °C": "no growth of TiSi, with solid TiC favoured", "225 to 400 °C": "no growth of TiSi, with solid TiN favoured", "425 to 500 °C": "etching, with solid TiN favoured", "525 to 650 °C": "etching; a dose converts or removes nearly all of the main solid within reach, so the amounts may depend on that assumed depth"}, "°C": [100, 150, 200, 250, 300, 350, 400], "Ti in a cycle": [0, 0, 0, 0, 0.0083, 0.043, -0.022], "Si in a cycle": [0, 0, 0, 0, 0.0087, 0.042, -0.022], "Ti from the precursor alone, with no sink for its carbon": [0, 0, 0.028, 0, 0, 0, 0], "Ti from the precursor alone, if its residues can form solids, and its carbon graphite, with no barrier": [0, 0, 0.029, 0.019, 0.58, 0.49, 0.94], "still_changing_in_the_last_cycle": "175 and 325 °C", "where_the_layer_swings_from_cycle_to_cycle_so_that_the_last_ones'_mean_is_given": "350 to 375 °C", "C left in broken ligands by its first dose": [7.9, 8.8, 8.8, 8.9, 9.4, 9.0, 7.4], "at_400_°C_where_the_cycles_give_no_growth": {"left_on_each_nm2": {"N*": 3.7, "Cl*": 0.78, "C2*": 0.36, "Si*": 0.32}}}, "RPBE": {"outcomes": {"50 to 650 °C": "no growth of TiSi"}, "°C": [100, 150, 200, 250, 300, 350, 400], "Ti in a cycle": [0, 0, 0, 0, 0, 0, 0], "Si in a cycle": [0, 0, 0, 0, 0, 0, 0], "Ti from the precursor alone, with no sink for its carbon": [0, 0, 0, 0, 0, 0, 0], "Ti from the precursor alone, if its residues can form solids, and its carbon graphite, with no barrier": [0, 0, 0, 0, 0, 0, 0], "C left in broken ligands by its first dose": [0, 0, 0, 0, 0, 0, 0], "at_400_°C_where_the_cycles_give_no_growth": {"left_on_each_nm2": {"Si*": 0.59}}}, "rev-vdW-DF2, if every adsorbate crowds every other": {"50 to 75 °C": "no growth of TiSi, with solid TiC favoured", "100 to 150 °C": "no growth of TiSi, with solid TiN favoured", "175 to 225 °C": "no growth of TiSi, with solid TiC favoured", "250 °C": "no growth of TiSi, with solid C favoured", "275 to 325 °C": "no growth of TiSi, with solid TiN favoured", "350 to 375 °C": "no growth of TiSi, with solid C favoured", "400 to 425 °C": "no growth of TiSi, with solid TiC favoured", "450 °C": "self-limited growth, with solid TiN favoured", "475 to 500 °C": "no growth of TiSi, with solid TiC favoured", "525 °C": "no growth of TiSi", "550 to 600 °C": "etching", "625 to 650 °C": "no growth of TiSi"}, "rev-vdW-DF2, if a metal atom can join or leave the film with one halogen, as at a kink": {"50 to 150 °C": "no growth of TiSi, with solid TiN favoured", "175 °C": "no growth of TiSi, with solid TiC favoured", "200 °C": "no growth of TiSi, with solid C favoured", "225 to 450 °C": "no growth of TiSi, with solid TiN favoured", "475 °C": "no growth of TiSi, with solid C favoured", "500 to 525 °C": "no growth of TiSi", "550 to 575 °C": "etching", "600 to 650 °C": "etching; a dose converts or removes nearly all of the main solid within reach, so the amounts may depend on that assumed depth"}}, "one_simulated_cycle": {"about": "Cycle 94 of rev-vdW-DF2's simulation at 400 °C, on each nm². Only the largest amounts are given.", "doses": [{"dose": "Ti(N(CH3)2)3Cp", "gases_given_off_less_taken_up": {"H2(g)": 0.31, "Ti(N(CH3)2)3Cp(g)": -0.031, "HCN(g)": 0.031, "CH3NCH2(g)": 0.013}, "left_after_its_purge": {"N*": 4.0, "Si*": 0.67, "C2*": 0.21}, "change_in_solids": {}}, {"dose": "SiCl4", "gases_given_off_less_taken_up": {"SiCl4(g)": -2.0, "SiCl2(g)": 2.0}, "left_after_its_purge": {"Cl*": 4.1, "N*": 4.0, "Si*": 0.55, "C2*": 0.21}, "change_in_solids": {"TiSi(s)": 0.46, "Ti5Si4(s)": -0.1, "TiSi2(s)": 0.049}}, {"dose": "H2", "gases_given_off_less_taken_up": {"HCl(g)": 4.1, "H2(g)": -2.5, "CH4(g)": 0.17, "HCN(g)": 0.046, "C2H4(g)": 0.031}, "left_after_its_purge": {"N*": 4.0, "Si*": 0.69, "C2*": 0.068}, "change_in_solids": {"TiSi(s)": -0.44, "Ti5Si4(s)": 0.096, "TiSi2(s)": -0.048}}]}, "simulated_window_up_to_400_°C": {"rev-vdW-DF2": "none", "r²SCAN+rVV10": "none", "optB88-vdW": "none", "RPBE": "none", "agreement": "No functional has one.", "rev-vdW-DF2, if every adsorbate crowds every other": "none", "rev-vdW-DF2, if a metal atom can join or leave the film with one halogen, as at a kink": "none"}}